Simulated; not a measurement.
{"material": "amorphous SiO₂/largely crystalline HfO₂ with an oxide layer of 50% La and 50% Zr, at 3.6×10¹⁴ cations/cm²", "family": "thinner and thicker dipole layers between amorphous silica and largely crystalline hafnia", "design": {"dopant": "La", "codopant": "Zr", "share": 50, "cations": 4}, "added_cations_1e14_per_cm2": {"La": 1.81, "Zr": 1.81}, "method": "Learned potentials made this structure. NEP89 quenched the two films, and PET-MAD relaxed them, and then, with every mass set to 25 u, melted the middle of the stack at 5000 K, held it at 3200 K for 4.5 ps, cooled it to 1400 K in 9 ps and then to 100 K, and relaxed it. r²SCAN at 500 eV (PAW, Γ point, dipole correction) then relaxed it for up to 12 steps, towards 0.12 eV/Å. Atoms tagged 0 stayed where the potentials put them, and those tagged 2 moved as one body. The undoped stacks' and crystalline oxides' values were calculated beforehand in the DFT code, with the same PAW files. A threshold shift is the vacuum step of a blank, which is the same stack with a layer of HfO₂, less this stack's. The blank's layer has as many cations as this one. What HSE06 adds to the blank is taken from a blank with eight. No cell was tested for whether bonds still join the silica to the hafnia.", "check_against_measurements": "At this dose the method failed its check. With La, Al and Y, mean shifts from the blank were 0.165 V off, where predicting no shift gives 0.166, though the three came out in the measured order. From the stack with no layer, which wasn't the check's zero, they were 0.05 V off. The measured values were interpolated or scaled from other doses, and the other elements and quantities are unchecked at this one. Measured with La alone, in other stacks: −55 mV for each 10¹⁴/cm² (Suarez-Segovia et al., IEEE Electron Device Letters), and −0.35 V from a cap of unknown dose (Sato et al., VLSI Symposium 2008). No measured shift was compared for Zr.", "limits": "There is no silicon channel, gate metal or fixed charge, and the layer was put at the interface by hand. The potentials have no explicit long-range electrostatics. PET-MAD's energies favour large dipoles more than r²SCAN's do, so it probably exaggerates differences between layers. The slab's free faces can set its gap. The melt's height is fixed by an assumed volume for each oxide, which the added thickness mostly repeats.", "note": "This is one small glass. Its step scatters from glass to glass by 0.6 to 1.2 V, depending on the layer, so only the mean of many is a prediction. A state's shares are as the DFT code divides it among the atoms, and another division would give other shares.", "zero_of_the_shifts": "The blank only adds HfO₂ to HfO₂, which should shift nothing, yet its vacuum step lies 0.21 ± 0.05 V from that of the stack with no layer, for an unknown cause. So the zero of these shifts is unsure by about that much, and those from the blank were mostly more negative than the measured ones.", "threshold_shift_of_all_cells_V": {"mean": -0.257, "standard_error": 0.071, "cells": 127, "mean_from_the_stack_with_no_layer": -0.046}, "r2SCAN": {"vacuum_step_hafnia_less_silica_eV": -1.643, "slab_gap_eV": 3.855, "highest_filled_state_shares": {"O": 0.95, "Si": 0.04, "Hf": 0.0, "Zr": 0.01, "La": 0.0}, "lowest_empty_state_shares": {"O": 0.43, "Si": 0.0, "Hf": 0.54, "Zr": 0.0, "La": 0.02}, "threshold_shift_V": 0.045, "largest_force_left_eV_per_angstrom": 0.109, "dopants": {"La": {"effective_coordination_number": 4.04, "oxygen_bond_angstrom": 2.364, "share_of_its_oxygens_on_Si": 0.56, "share_of_its_oxygens_on_Hf": 0.44}, "Zr": {"effective_coordination_number": 5.04, "oxygen_bond_angstrom": 2.065, "share_of_its_oxygens_on_Si": 0.45, "share_of_its_oxygens_on_Hf": 0.45}}, "Si_O_Si_bridges": 41, "oxygens_on_one_Si": 14, "O_O_bonds": 0}, "structure_from_the_learned_potentials": {"cell_angstrom": [10.5, 10.5, 28.0], "elements": "O O Si O O Si O Si Si O O O Si O O O O O O O O O O Si O O O O O Si Si O Si Si O O O O Si O O O O Si Si O Si Si Si O O Si Si O Si O O O Si O O O Si O Si O O Si O O O Si O O Hf O O O Hf O Hf O O O O O O Hf O O Hf O O O O O Hf O Hf O Hf O Hf O Hf Hf O Hf Hf Hf O Hf O O Hf O O Hf O Hf O Hf O O O O O O O O Hf Hf O Hf O O O O Hf O Hf O O O Zr O O O O La Zr O O O La", "tags": "10111001000001111011110001100110010111100010001010000010110100100001101012122121121112211211112112221122221222212121212211221221111211122221121211111111111", "positions_angstrom": [[6.645, 6.858, 11.303], [4.267, 9.809, 8.849], [2.248, 0.03, 12.276], [10.435, 8.346, 14.89], [1.168, 9.551, 13.108], [1.011, 0.326, 6.802], [6.202, 9.382, 6.929], [7.825, 10.408, 12.334], [4.406, 6.244, 7.271], [1.91, 1.123, 5.7], [3.037, 5.492, 7.661], [6.726, 3.792, 5.241], [10.164, 8.204, 6.689], [0.967, 6.442, 10.221], [6.499, 0.001, 13.273], [3.757, 10.166, 12.683], [10.483, 1.892, 11.22], [7.624, 4.59, 7.659], [2.756, 8.09, 9.696], [7.512, 9.201, 11.325], [1.923, 1.536, 12.833], [2.147, 10.414, 10.655], [8.337, 10.475, 7.919], [10.288, 6.881, 9.231], [7.386, 8.302, 8.968], [1.969, 3.867, 9.399], [9.052, 9.953, 13.26], [5.408, 3.419, 7.523], [9.9, 5.67, 8.225], [2.434, 6.872, 10.704], [9.797, 4.698, 14.048], [10.489, 1.35, 7.507], [3.357, 1.663, 6.227], [2.836, 4.016, 10.767], [8.288, 2.269, 6.587], [7.952, 1.32, 11.59], [3.914, 2.916, 11.134], [1.675, 3.967, 11.927], [7.655, 7.824, 10.47], [9.252, 4.658, 5.737], [2.946, 2.609, 7.508], [0.332, 9.541, 6.076], [3.405, 5.576, 10.724], [2.288, 4.052, 7.836], [7.985, 3.82, 6.269], [8.599, 2.178, 9.223], [8.97, 2.331, 10.778], [4.647, 9.438, 7.308], [2.71, 9.679, 9.319], [0.233, 6.815, 6.054], [1.908, 10.267, 8.026], [6.268, 4.406, 8.512], [8.918, 1.454, 7.826], [4.84, 5.424, 5.905], [0.811, 2.688, 12.39], [10.433, 8.205, 8.303], [2.553, 7.418, 12.242], [6.452, 4.07, 10.047], [7.622, 9.087, 7.583], [6.031, 3.92, 13.018], [4.16, 0.255, 6.455], [5.475, 5.844, 8.479], [10.383, 9.821, 14.173], [4.175, 7.852, 7.061], [10.364, 5.351, 6.692], [8.543, 8.26, 6.53], [1.026, 4.237, 6.835], [9.061, 5.096, 16.958], [8.331, 4.168, 18.082], [4.233, 2.712, 5.311], [8.816, 3.829, 11.216], [5.255, 3.833, 5.926], [0.044, 0.568, 15.099], [6.758, 0.925, 22.699], [7.131, 2.611, 18.676], [6.761, 4.424, 22.709], [1.507, 0.922, 22.699], [8.131, 9.38, 16.819], [2.803, 9.665, 22.33], [8.158, 7.953, 18.947], [6.716, 6.395, 18.584], [9.528, 2.672, 20.94], [8.223, 0.945, 18.57], [5.007, 1.034, 15.343], [5.676, 0.947, 19.094], [9.2, 7.924, 22.751], [6.806, 6.171, 20.747], [4.47, 4.307, 17.524], [5.766, 4.52, 19.101], [6.803, 9.674, 20.742], [1.458, 6.103, 18.7], [0.273, 2.542, 17.107], [2.89, 0.966, 18.828], [5.6, 7.977, 19.028], [6.807, 2.681, 20.745], [5.151, 6.172, 17.083], [1.493, 7.369, 13.989], [1.555, 6.168, 20.747], [2.805, 2.668, 22.333], [6.759, 7.926, 22.7], [7.025, 9.712, 18.645], [10.421, 6.05, 17.248], [8.055, 9.671, 22.325], [4.275, 9.667, 20.94], [0.141, 0.922, 21.225], [8.056, 2.67, 22.329], [2.728, 7.584, 18.034], [8.055, 6.171, 22.332], [2.804, 6.166, 22.334], [0.14, 7.921, 21.226], [3.948, 7.918, 22.757], [4.317, 1.039, 17.356], [3.953, 4.417, 22.759], [3.108, 7.512, 15.058], [5.389, 7.919, 21.229], [0.368, 7.9, 19.105], [4.278, 6.169, 20.946], [9.696, 0.935, 16.915], [1.507, 7.918, 22.702], [0.144, 4.422, 21.23], [0.43, 0.89, 19.085], [1.752, 9.733, 18.568], [9.2, 0.919, 22.75], [9.526, 9.672, 20.934], [2.896, 4.666, 18.625], [3.948, 0.913, 22.752], [1.558, 2.678, 20.746], [8.621, 5.412, 13.239], [0.452, 4.358, 19.188], [3.11, 9.85, 16.941], [4.217, 8.133, 16.668], [5.394, 4.421, 21.233], [10.323, 3.224, 13.54], [1.592, 2.666, 18.546], [5.748, 2.748, 17.266], [4.28, 2.671, 20.946], [1.553, 9.669, 20.743], [9.203, 4.42, 22.753], [5.389, 0.919, 21.227], [8.027, 6.396, 16.944], [9.498, 8.005, 17.44], [1.51, 4.421, 22.707], [5.623, 9.791, 17.183], [9.528, 6.171, 20.943], [6.658, 10.408, 15.404], [7.962, 1.298, 15.897], [0.225, 9.624, 17.278], [5.611, 8.457, 15.014], [3.186, 2.759, 17.013], [5.002, 8.263, 12.958], [7.213, 4.85, 11.815], [0.631, 5.658, 14.135], [9.114, 7.134, 10.36], [9.246, 4.382, 15.558], [4.853, 2.072, 13.029]]}, "structure_after_r2SCAN": {"cell_angstrom": [10.5, 10.5, 28.0], "elements": "O O Si O O Si O Si Si O O O Si O O O O O O O O O O Si O O O O O Si Si O Si Si O O O O Si O O O O Si Si O Si Si Si O O Si Si O Si O O O Si O O O Si O Si O O Si O O O Si O O Hf O O O Hf O Hf O O O O O O Hf O O Hf O O O O O Hf O Hf O Hf O Hf O Hf Hf O Hf Hf Hf O Hf O O Hf O O Hf O Hf O Hf O O O O O O O O Hf Hf O Hf O O O O Hf O Hf O O O Zr O O O O La Zr O O O La", "tags": "10111001000001111011110001100110010111100010001010000010110100100001101012122121121112211211112112221122221222212121212211221221111211122221121211111111111", "positions_angstrom": [[6.734, 7.285, 11.436], [4.267, 9.809, 8.849], [2.303, 0.222, 12.232], [10.542, 8.692, 14.957], [1.173, 9.712, 13.004], [1.011, 0.326, 6.802], [6.202, 9.382, 6.929], [7.974, 10.578, 12.222], [4.406, 6.244, 7.271], [1.91, 1.123, 5.7], [3.037, 5.492, 7.661], [6.726, 3.792, 5.241], [10.164, 8.204, 6.689], [0.957, 6.499, 10.257], [6.549, -0.017, 12.984], [3.787, 10.336, 12.665], [10.478, 2.048, 11.249], [7.624, 4.59, 7.659], [2.7, 8.168, 9.706], [8.185, 9.501, 11.063], [1.944, 1.703, 12.782], [2.187, 10.557, 10.618], [8.337, 10.475, 7.919], [10.288, 6.881, 9.231], [7.386, 8.302, 8.968], [1.938, 3.909, 9.391], [9.018, 10.205, 13.403], [5.408, 3.419, 7.523], [9.9, 5.67, 8.225], [2.421, 6.957, 10.721], [9.929, 4.994, 13.975], [10.489, 1.35, 7.507], [3.357, 1.663, 6.227], [2.832, 4.132, 10.725], [8.288, 2.269, 6.587], [7.959, 1.595, 11.663], [3.932, 3.034, 11.025], [1.711, 4.122, 11.905], [7.806, 8.038, 10.475], [9.252, 4.658, 5.737], [2.946, 2.609, 7.508], [0.332, 9.541, 6.076], [3.409, 5.68, 10.673], [2.288, 4.052, 7.836], [7.985, 3.82, 6.269], [8.599, 2.178, 9.223], [8.998, 2.52, 10.744], [4.647, 9.438, 7.308], [2.712, 9.74, 9.322], [0.233, 6.815, 6.054], [1.908, 10.267, 8.026], [6.268, 4.406, 8.512], [8.918, 1.454, 7.826], [4.84, 5.424, 5.905], [0.839, 2.859, 12.39], [10.433, 8.205, 8.303], [2.584, 7.526, 12.248], [6.496, 4.144, 10.061], [7.622, 9.087, 7.583], [6.182, 4.286, 12.904], [4.16, 0.255, 6.455], [5.475, 5.844, 8.479], [10.474, 10.106, 14.116], [4.175, 7.852, 7.061], [10.364, 5.351, 6.692], [8.543, 8.26, 6.53], [1.026, 4.237, 6.835], [9.228, 5.685, 16.798], [8.448, 4.885, 17.996], [4.233, 2.712, 5.311], [8.909, 4.048, 11.078], [5.255, 3.833, 5.926], [0.264, 0.942, 14.863], [6.959, 1.521, 22.473], [7.278, 3.216, 18.466], [6.962, 5.021, 22.483], [1.708, 1.519, 22.474], [8.338, 9.948, 16.592], [3.004, 10.262, 22.105], [8.328, 8.537, 18.714], [6.935, 6.951, 18.349], [9.729, 3.269, 20.714], [8.4, 1.582, 18.236], [5.254, 1.476, 15.035], [5.878, 1.558, 18.872], [9.401, 8.521, 22.526], [7.007, 6.768, 20.522], [4.665, 4.873, 17.265], [5.914, 5.067, 18.881], [7.004, 10.271, 20.516], [1.65, 6.679, 18.488], [0.478, 3.063, 16.838], [3.102, 1.559, 18.565], [5.772, 8.559, 18.749], [7.008, 3.278, 20.52], [5.384, 6.715, 16.892], [1.604, 7.665, 14.012], [1.756, 6.765, 20.522], [3.006, 3.265, 22.108], [6.96, 8.522, 22.475], [7.248, 10.315, 18.422], [10.616, 6.602, 17.028], [8.256, 10.268, 22.1], [4.476, 10.264, 20.714], [0.342, 1.519, 21.0], [8.256, 3.267, 22.104], [2.923, 8.202, 17.95], [8.256, 6.768, 22.107], [3.005, 6.763, 22.109], [0.341, 8.518, 21.001], [4.149, 8.515, 22.532], [4.522, 1.615, 17.062], [4.154, 5.013, 22.534], [3.244, 7.877, 15.03], [5.59, 8.515, 21.004], [0.536, 8.465, 18.881], [4.478, 6.766, 20.721], [9.843, 1.501, 16.587], [1.708, 8.515, 22.477], [0.345, 5.018, 21.004], [0.65, 1.507, 18.907], [1.953, 10.34, 18.36], [9.401, 1.516, 22.525], [9.728, 10.269, 20.708], [3.081, 5.254, 18.343], [4.149, 1.51, 22.527], [1.758, 3.275, 20.52], [8.796, 5.698, 13.098], [0.639, 4.933, 18.957], [3.325, 10.401, 16.734], [4.455, 8.684, 16.629], [5.595, 5.018, 21.008], [10.387, 3.482, 13.534], [1.778, 3.238, 18.296], [5.961, 3.319, 16.994], [4.481, 3.268, 20.72], [1.754, 10.266, 20.518], [9.404, 5.016, 22.528], [5.59, 1.516, 21.002], [8.226, 7.0, 16.692], [9.723, 8.579, 17.207], [1.712, 5.018, 22.482], [5.853, 10.403, 16.977], [9.729, 6.768, 20.718], [6.888, 10.788, 15.152], [8.154, 1.756, 15.471], [0.388, 10.248, 17.125], [5.77, 8.845, 15.001], [3.386, 3.322, 16.76], [5.0, 8.401, 13.026], [7.374, 5.175, 11.702], [0.771, 5.941, 14.105], [9.076, 7.051, 10.332], [9.323, 4.812, 15.483], [5.221, 2.278, 12.686]]}, "run_times": ["melt and quench of 2 cells with the learned potential PET-MAD, 64 runs (155 atoms): 3,767 to 5,596 s each on 4 vCPUs (AMD EPYC, Intel Xeon).", "r²SCAN relaxation, 128 runs (155 atoms): 109 to 782 s each on 16 vCPUs (AMD EPYC, Intel Xeon).", "HSE06 single point, 3 runs (155 atoms): 532 to 714 s each on 16 vCPUs (AMD EPYC, Intel Xeon)."]}